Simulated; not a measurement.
{"formula": "BaCaBr4", "space_group": "P2/c", "property": "band gap", "method": {"name": "HSE06, without phonons or spin–orbit coupling, but for the values that name the coupling", "program": "dft"}, "notes": ["The change that spin–orbit coupling makes to the gap is from HSE06 made self-consistent with it.", "Coordinates of k are in the reciprocal axes of the conventional cell."], "values": {"band_gap_eV": 5.74, "gap_type": "direct", "valence_top_at": "Γ", "conduction_bottom_at": "Γ", "least_direct_gap_eV": 5.74, "band_gap_with_spin_orbit_eV": 5.59, "least_direct_gap_with_spin_orbit_eV": 5.59}, "structure": {"cell": {"a": 7.335, "b": 7.593, "c": 7.608, "beta": 100.41}, "sites": [["Ba", "2e", 0, 0.2311, 0.25], ["Ca", "2f", 0.5, 0.6703, 0.25], ["Br", "4g", 0.2549, 0.0631, 0.5971], ["Br", "4g", 0.2538, 0.4404, 0.9904]], "relaxed_in": "r²SCAN+rVV10", "starting_structure": "a calculated one from the Alexandria database"}, "ground_state": {"method": "r²SCAN+rVV10", "program": "dft", "energy_above_hull_meV_per_atom": 27, "band_gap_eV": 5.12, "magnetic_order": "none"}, "notes_on_the_results": {"notes": ["The valence bands are as high at the zone-boundary point k = (0, 0.5, 0), to within 0.01 eV."], "on_the_method": {"known_error": "In our tests on ten ionic halides to which it gave 4 to 6 eV, HSE06 was 1.1 to 2.6 eV narrower than the measured band gap."}}, "run_times": {"this_property": ["HSE06 single point with band energies, 2 runs (12 atoms, bands at 7 k-points): 10 s (12 k-points) and 13 s (18 k-points) on 16 vCPUs.", "r²SCAN+SOC single point with band energies (12 atoms, 16 k-points, with a search for the band edges over many further k-points): 8 s on 16 vCPUs (AMD EPYC).", "HSE06+SOC single point (12 atoms, 12 k-points): 81 s on 16 vCPUs (Intel Xeon).", "r²SCAN single point, 2 runs (12 atoms): 11 s (3×3×3 k-mesh) and 24 s (90 k-points) on 4 vCPUs (Intel Xeon).", "r²SCAN single point with band energies (12 atoms, 3×3×3 k-mesh, bands at 81 k-points): 5 s on 16 vCPUs (AMD EPYC).", "r²SCAN single point with band energies (12 atoms, 3×3×3 k-mesh, bands at 19 k-points): 20 s on 4 vCPUs (Intel Xeon).", "Together these used 35 vCPU-minutes."]}}